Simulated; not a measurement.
{"formula": "CrAu8In2", "space_group": "Immm", "property": "orbital make-up of the electronic states", "method": {"name": "r²SCAN, with Löwdin's projections of the states", "program": "our DFT code", "known_error": "In our tests on 61 crystals, our DFT code and VASP agreed within 0.05 eV on a centre and 1 point on a share nine times in ten, but another choice of orbitals often changes a share by 10 to 60% of itself, and typically moves a centre by 0.1 eV, or by 0.3 for an early metal's d and 0.7 for a metal's p."}, "notes": ["Our DFT code projects the states on free atoms' orbitals, made orthogonal by Löwdin's method, and our own script averages over energy, so counts and shares are approximate.", "A shell's centre is the mean energy of the middle 80% of its filled states, over all its element's atoms, and its marks are the means around their 10% and 90% points. Its count includes its share of the bonds, so a formally empty shell has one too.", "Energies are from the Fermi level, and states are counted down to −12 eV, or −17 for Cr 3d, In 5s and In 5p. A shell may have gaps between its marks, so its centre is a mean and needn't be a level. Weight in a distant band can pull a mark far out, and the centre too.", "Densities of states are of both spins, and are converged to about 5%, except beside narrow peaks and in dips. Those at the Fermi level are averaged over about 0.1 eV, so beside a steep edge they take in its tail.", "The rest of the states lies in shells that aren't named, such as most elements' outer s, or in no orbital, as between the atoms. Most metals' empty p shells aren't projected on, so their neighbours' counts and shares take in part of that weight.", "These states are calculated without spin–orbit coupling, which would split Au 5d and In 5p.", "The remaining notes are on the crystal's structure and ground state.", "r²SCAN puts the magnetic metals Cr, Fe and Co too low in energy beside many of their compounds, so one that has been made can seem unstable, most of all where that element is among its competing phases.", "r²SCAN can give a metal moments that are too large, or that the real one lacks, and can choose the wrong order."], "caution": "The crystal's structure or ground state is in some doubt; see the notes after the results.", "structure": {"cell": {"a": 4.464, "b": 7.176, "c": 12.756}, "sites": [["Cr", "2a", 0, 0, 0], ["Au", "4h", 0, 0.2177, 0.5], ["Au", "4j", 0.5, 0, 0.1577], ["Au", "8l", 0, 0.2898, 0.1374], ["In", "4i", 0, 0, 0.3009]], "relaxed_in": "r²SCAN", "starting_structure": "a calculated one from the Alexandria database"}, "values": {"filled_shells": {"Cr 3d": {"electrons_per_atom": 5.0, "centre_eV": -1.51, "lower_mark_eV": -4.8, "upper_mark_eV": -0.5}, "Au 5d": {"electrons_per_atom": 9.7, "centre_eV": -4.57, "lower_mark_eV": -6.2, "upper_mark_eV": -2.8}, "In 5s": {"electrons_per_atom": 1.3, "centre_eV": -6.22, "lower_mark_eV": -9.1, "upper_mark_eV": -1.0}, "In 5p": {"electrons_per_atom": 2.4, "centre_eV": -4.09, "lower_mark_eV": -7.3, "upper_mark_eV": -0.6}}, "states_at_the_fermi_level_per_eV_per_atom": 0.33, "mean_states_per_eV_per_atom_in_ranges_from_the_fermi_level": {"−1.5 to 0 eV": 0.51, "−0.3 to 0 eV": 0.34, "0 to 0.3 eV": 0.31, "0 to 1.5 eV": 0.3}, "shares_at_the_fermi_level_percent": {"In 5p": 21, "Au 5d": 19, "Cr 3d": 15, "In 5s": 8, "the rest": 37}, "states_at_the_fermi_level_per_eV_per_atom_of_its_element": {"Cr 3d": 0.55, "Au 5d": 0.083, "In 5s": 0.15, "In 5p": 0.38}}, "ground_state": {"method": "r²SCAN", "program": "our DFT code", "energy_above_hull_meV_per_atom": 43, "magnetic_order": "antiferromagnetic", "kind_of_order_is_decided_in_this_method": false}, "notes_on_the_results": {"notes": ["Within 1.5 eV of the Fermi level the density of states, per eV and atom and averaged over about 0.1 eV, is highest (0.75) at −1.05 eV. It stays above half of that from −2.03 to −0.38 eV, which reaches beyond those 1.5 eV. Within 1.5 eV of the Fermi level it is lowest (0.27) at +0.40 eV.", "The remaining notes are on the crystal's structure and ground state.", "Started from a learned potential's guess instead, DFT relaxes the crystal into another form, with space group Immm and 19.05 Å³ per atom, which is 6 meV per atom lower, and which the energy above the hull doesn't count.", "In its magnetic order, a distortion shifts atoms by up to 0.01 Å, which is averaged out in the structure that is given."]}, "run_times": {"this_property": ["Our DFT code, r²SCAN single point with density of states (22 atoms, 9×9×9 k-mesh, 16×16×16 k-mesh for the density of states, spin-polarised): 14 min on 16 vCPUs (AMD EPYC)."]}}